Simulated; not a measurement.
{"formula": "PtIrTe6", "space_group": "R-3", "property": "relaxed structure and formation energy", "method": {"name": "r²SCAN+rVV10", "program": "our DFT code"}, "notes": ["A learned potential took the relaxation's first steps, and DFT finished it. No distortion of lower symmetry was looked for, except any that an order of spins or orbitals brings, so the crystal may be unstable against one.", "The values with spin–orbit coupling rest on a further run, with no atom moved. All the others leave it out. In our tests on six compounds, our DFT code and VASP differed by 0.01 eV per atom on average in the coupling's effect on the formation energy.", "The hull is built from a list of measured and predicted phases of these elements, in the same method. Most of those were relaxed by a learned potential and then loosely by DFT, which in a few left the potential's cell as it was.", "In our tests the cohesive energies of 22 transition metals missed by 0.4 eV per atom on average, and a compound carries its elements' errors in proportion.", "The states at the Fermi level are averaged over about 0.1 eV.", "The formation energy is relative to fcc Pt, fcc Ir and trigonal Te.", "Our list of phases has no other structure of this formula, so none was compared."], "structure": {"cell": {"a": 6.579, "c": 16.162}, "sites": [["Pt", "3a", 0, 0, 0], ["Ir", "3b", 0, 0, 0.5], ["Te", "18f", 0.0055, 0.3029, 0.2499]], "relaxed_in": "r²SCAN+rVV10", "before_relaxation": {"source": "a calculated one from the Alexandria database", "space_group": "R-3", "cell": {"a": 6.626, "c": 16.342}, "sites": [["Pt", "3a", 0, 0, 0], ["Ir", "3b", 0, 0, 0.5], ["Te", "18f", 0.0064, 0.3024, 0.2501]]}}, "values": {"formation_energy_eV_per_atom": -0.222, "energy_above_hull_meV_per_atom": 85, "cohesive_energy_eV_per_atom": 3.81, "band_gap_eV": 0.0, "states_at_fermi_level_per_eV_per_atom": 0.35, "unenhanced_sommerfeld_coefficient_mJ_per_K2_per_mol_of_atoms": 0.84, "density_g_per_cm3": 9.48, "volume_Å3_per_atom": 25.24, "magnetic_order": "none", "formation_energy_with_spin_orbit_eV_per_atom": -0.211, "band_gap_with_spin_orbit_eV": 0.0, "states_at_fermi_level_with_spin_orbit_per_eV_per_atom": 0.35, "dimensions_of_bonding": 3, "is_polar": false, "nearest_neighbours_Å": {"Ir–Te": 2.65, "Pt–Te": 2.7}, "neighbours": {"Pt": "6 Te at 2.70 Å [PtTe₆ octahedron, angles 83 to 97°]", "Ir": "6 Te at 2.65 Å [IrTe₆ octahedron, angles 83 to 97°]", "Te": "1 Ir at 2.65 Å and 1 Pt at 2.70 Å (Ir–Te–Pt 121°)"}, "lowest_mixture_of_other_formulas": [{"formula": "Pt2IrTe6", "space_group": "P-31m", "share_of_atoms": 0.562, "formation_energy_eV_per_atom": -0.42, "structure_is_by_analogy": true}, {"formula": "IrTe3", "space_group": "P2_1/c", "share_of_atoms": 0.25, "formation_energy_eV_per_atom": -0.284, "structure_is_by_analogy": true}, {"formula": "Te", "share_of_atoms": 0.188}], "energy_above_that_mixture_meV_per_atom": 85}, "notes_on_the_results": {"notes": ["Through its 6 Te, Pt shares corners with 6 Ir. Through its 6 Te, Ir shares corners with 6 Pt.", "No lower state came from starting with parallel spins."], "on_the_method": {"known_error": "On compounds with a large volume per atom in our tests, it missed measured formation enthalpies by 0.06 eV per atom and volumes by 1.7% on average. Its competing phases and elements may have used any of our builds. Put on one zero, their energies agreed within 0.13 meV per atom in nine of ten, but about one magnetic run in fifty ended in another state."}}, "run_times": {"relaxation_and_ground_state": ["The learned potential PET-MAD, first guess at the structure, which DFT may not use (8 atoms): 11 s on 4 vCPUs (AMD EPYC).", "Our DFT code, r²SCAN+rVV10 single point, 4 runs (8 atoms): from 10 s (162 k-points, light settings) to 17 s (162 k-points, spin-polarised, light settings) on 4 vCPUs (AMD EPYC), summing to 55 s.", "Our DFT code, r²SCAN+rVV10 single point (8 atoms, 432 k-points): 8 s on 16 vCPUs (AMD EPYC).", "Our DFT code, r²SCAN+rVV10 relaxation (8 atoms, 6×6×6 k-mesh, 6 steps): 12 s on 16 vCPUs (AMD EPYC).", "Our DFT code, r²SCAN+rVV10 single point with band energies (8 atoms, 6×6×6 k-mesh, bands at 172 k-points): 12 s on 16 vCPUs (AMD EPYC).", "Our DFT code, r²SCAN+rVV10 single point with density of states (8 atoms, 98 k-points, 784-point k-mesh for the density of states): 13 s on 16 vCPUs (AMD EPYC).", "Our DFT code, r²SCAN+rVV10+SOC single point with density of states (8 atoms, 98 k-points, 784-point k-mesh for the density of states): 25 s on 16 vCPUs (Intel Xeon).", "Together these used 23 vCPU-minutes."]}}